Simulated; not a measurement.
{"formula": "BiCuMgS3", "space_group": "P2_1/m", "property": "surface energy and band edges", "of": {"face": "(1 0 0)", "termination": "S, with Mg at 0.70 Å beneath it as cut"}, "method": {"name": "r²SCAN on a slab, with HSE06 for the band edges that are marked so", "program": "dft", "known_error": "In our tests on ten faces, ionisation energies were on average 0.4 eV off in HSE06 and 0.8 in r²SCAN, and up to 1.1 and 1.7 too low (MgO), and seven faces' affinities 0.3 and 0.4 eV off on average, and up to 0.9 and 1.2; the surface energy is untested."}, "notes": ["The cut breaks 12.6 Mg–S (2.66 Å) bonds per nm², for the two new faces together.", "The slab is bare and stoichiometric. A learned potential (PET-OMat) chose its cut and starting positions, from which r²SCAN relaxed it, with its middle held. A reconstruction may have been missed.", "The remaining notes are on the crystal's structure and ground state.", "The ground state's two gaps alone don't show whether spin–orbit coupling has inverted the bands.", "r²SCAN puts Cu's and Ag's filled d levels too high, so such a compound's gap is typically 0.6 to 1.1 eV too narrow, and can close.", "With spin–orbit coupling a gap in r²SCAN is usually too narrow, unless the bands are inverted, so it needn't be nearer the real one than the gap without."], "caution": "Some of these results are doubtful; see the notes after them.", "values": {"surface_energy_J_per_m2": 0.34, "ionisation_energy_eV": 4.66, "electron_affinity_eV": 3.9, "ionisation_energy_hse06_eV": 5.17, "electron_affinity_hse06_eV": 3.87, "gap_at_face_eV": 0.76, "tensile_surface_stress_averaged_over_directions_N_per_m": -0.1, "outer_atoms_move_out_from_slab_middle_A": {"S": 0.11}}, "structure": {"cell": {"a": 7.793, "b": 3.857, "c": 8.235, "beta": 103.99}, "sites": [["Bi", "2e", 0.1905, 0.25, 0.2154], ["Cu", "2e", 0.0888, 0.25, 0.566], ["Mg", "2e", 0.6665, 0.25, 0.1682], ["S", "2e", 0.0993, 0.25, 0.8631], ["S", "2e", 0.5734, 0.25, 0.8517], ["S", "2e", 0.766, 0.25, 0.4816]], "relaxed_in": "r²SCAN", "starting_structure": "a calculated one from the Alexandria database", "slab": {"atoms": 36, "thickness_A": 22.7, "surface_cell": {"a": 3.86, "b": 8.23, "gamma": 90.0}}}, "ground_state": {"method": "r²SCAN", "program": "dft", "energy_above_hull_meV_per_atom": 78, "magnetic_order": "none"}, "notes_on_the_results": {"notes": ["The values leave out spin–orbit coupling, which takes the crystal's gap from 0.76 to 0.17 eV, and can move both band edges. If it inverts the bands, the real face may have states that cross the gap."]}, "run_times": {"this_property": ["The learned potential PET-OMat, first guess at the structure, which DFT may not use (12 atoms): 8 s on 4 vCPUs (Intel Xeon).", "The learned potential PET-OMat, screening and relaxations of candidate slabs, 3 runs (at most 128 atoms): from 56 s (1 face) to 7.0 min (13 faces) on 16 vCPUs (AMD EPYC), summing to 9.8 min.", "r²SCAN relaxation in a fixed cell, 6 runs (cell with vacuum): from 13 s (24 atoms, 18 k-points, 6 steps) to 67 s (72 atoms, 9 k-points, 9 steps) on 16 vCPUs, summing to 3.4 min.", "r²SCAN single point, 12 runs: from 7 s (24 atoms, 80 k-points) to 1.8 min (72 atoms, 48 k-points, cell with vacuum) on 16 vCPUs, summing to 6.1 min.", "r²SCAN single point, 4 runs: from 35 s (12 atoms, 144 k-points) to 47 s (24 atoms, 10 k-points, cell with vacuum) on 4 vCPUs (Intel Xeon), summing to 2.7 min.", "r²SCAN single point with band energies, 3 runs (cell with vacuum): from 25 s (36 atoms, 24 k-points, bands at 21 k-points) to 90 s (36 atoms, 32 k-points, bands at 26 k-points) on 16 vCPUs, summing to 3.0 min.", "r²SCAN single point with band energies, 2 runs (12 atoms, bands at 1 k-point): 11 s (80 k-points) and 22 s (72 k-points) on 4 vCPUs (Intel Xeon).", "HSE06 single point with band energies (12 atoms, 72 k-points, bands at 4 k-points): 20 s on 16 vCPUs (AMD EPYC).", "HSE06 single point, 3 runs (cell with vacuum): from 29 s (24 atoms, 10 k-points) to 99 s (48 atoms, 9 k-points) on 16 vCPUs (AMD EPYC), summing to 3.1 min.", "Together these used 7.1 vCPU-hours.", "These runs were for 4 cuts of its faces together."]}}